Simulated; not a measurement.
{"formula": "ScIrZn2", "space_group": "Pmmn", "property": "optical response and colour of a metal", "method": {"name": "r²SCAN", "program": "dft", "known_error": "In our tests on 21 metals, its reflectance near 633 nm missed the measured one by 4 percentage points in the median, but by 19 to 28 in copper, TiN and AuAl₂, and in an earlier test by 38 in VN."}, "notes": ["The spectrum is that of independent particles, without local fields or spin–orbit coupling. The free electrons' damping isn't calculated, but taken as 0.1 eV. The transitions between bands are smeared by 0.1 eV, and their lifetimes, which would smooth peaks and dips, are left out.", "A reflectance is a flat surface's at normal incidence, and the colour is that of its mirror reflection in daylight. They and ε are means over polarisations. The film is free-standing and has that mean ε, and the sunlight is AM1.5G. The sphere is far smaller than the wavelength, and a value for a range is a mean over photon energy.", "The lowest plasmon is taken as the first energy at which ε₁ rises through zero with an ε₂ under 2, or under 5 if that zero is sharp. The strongest peak of energy loss can lie far higher. Over 8 eV ε₁ often grazes zero, so the plasmon can be many eV wide, and another zero could have counted. Its energy hasn't been tested against measurement."], "structure": {"origin_choice": 2, "cell": {"a": 4.548, "b": 5.547, "c": 4.834}, "sites": [["Sc", "2a", 0.25, 0.25, 0.1415], ["Ir", "2b", 0.25, 0.75, 0.1842], ["Zn", "4e", 0.25, 0.5066, 0.6601]], "relaxed_in": "r²SCAN", "starting_structure": "a calculated one from the Alexandria database"}, "values": {"unscreened_plasma_energy_of_free_electrons_eV": 4.25, "least_unscreened_plasma_energy_over_polarisations_eV": 3.99, "polarisation_of_plasmon_and_onset": "along b", "lowest_plasmon_eV": 14.73, "interband_onset_eV": null, "reflectance_percent": {"450 nm": 54, "550 nm": 53, "633 nm": 46, "650 nm": 44}, "permittivity_at_633_nm": {"ε1": 17, "ε2": 17}, "interband_ε2": {"0.5 eV": 43, "0.75 eV": 37, "1 eV": 24, "1.25 eV": 10, "1.5 eV": 8.2, "2 eV": 19, "3 eV": 18, "5 eV": 8.8}, "colour_CIELAB": {"L*": 77, "a*": -3, "b*": -2, "C*": 3}, "sunlight_absorbed_by_an_opaque_piece_percent": 46, "daylight_through_a_10_nm_film_percent": 18, "width_of_hyperbolic_range_eV": 0.0, "absorption_of_a_small_sphere_in_water_um2_per_um3": {"400 to 700 nm": 10, "700 to 1350 nm": 8.2}, "mean_interband_ε2_from_800_to_2500_nm": 24}, "ground_state": {"method": "r²SCAN", "program": "dft", "energy_above_hull_meV_per_atom": 77, "magnetic_order": "none"}, "notes_on_the_results": {"notes": ["The free electrons' plasma energy is 4.25 eV (4.3 along a, 4.5 along b and 4.0 along c). The plasmon is given for light polarised along b, where the crystal conducts best. That polarisation's ε₁ first rises through zero at 1.33 eV, but with an ε₂ of 6.7 that is too damped to count as a plasmon. The lowest zero that is sharp, or has little loss, is the plasmon at 14.73 eV.", "Up to 8 eV, the mean ε₂ of the transitions between bands has a local peak of 25 at 2.3 eV. For light polarised along b, the ε₂ of the transitions between bands is already over 1 at 0.3 eV, the lowest energy that is looked at, so no onset is given. A clear window, in which it stays under 1 just above the plasmon, is looked for only where the plasmon lies under 5 eV.", "At 633 nm, by axis, ε is 12 + 12i along a, 21 + 14i along b and 20 + 25i along c. Depending on the polarisation, it reflects 40% along a, 46% along b and 53% along c, a contrast of 13 points.", "Between 0.5 and 5 eV, a small sphere of it in water absorbs with its most prominent peak at 1.30 eV, where its cross-section for each volume is 14 μm² per μm³ and ε is −1.5 + 7.0i for the polarisation that absorbs most. By 5 eV that cross-section has risen further, to 59. The sphere's plasmon needs ε₁ near −3.5 and a small ε₂.", "From 2.59 eV to 4.41 eV, ε₁ is negative for one polarisation and positive for another, and that is the widest of several such stretches. But to count as hyperbolic it has to be larger in size than ε₂ in both, and no such range is 0.05 eV wide. Within that stretch it comes nearest at 3.96 eV, where ε is 3.8 + 13i along a, −3.2 + 9.3i along b and 0.04 + 14i along c."]}, "run_times": {"this_property": ["r²SCAN single point with independent-particle optics (8 atoms, 490 k-points, 245-point k-mesh for the optics, 112 bands, k·p interpolation between the k-points): 89 s on 4 vCPUs (AMD EPYC)."]}}